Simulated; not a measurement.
{"molecule": "ScCp2Br", "what": "The cross section and rate for the ionisation of bromobis(cyclopentadienyl)scandium by electrons, with its polarisability, in the gas", "formula": "C10H10BrSc", "ligands": {"Cp": "cyclopentadienyl"}, "about": "Each species is calculated as one molecule in vacuum, in its lowest form found. Molecules are chosen to fill series, and some have never been made.", "series": ["The ions of MCp2Br, in the gas", "The ions of ScCp2X, in the gas", "The ions of ScCp₃₋ₙBrₙ, in the gas"], "method": {"structure": "The lowest form found of the neutral, a singlet, from starts that the learned potential OrbMol-v2 proposed. It was relaxed in ωB97X-D3(BJ), in PySCF.", "cross_section": "The binary-encounter-Bethe (BEB) model of Kim and Rudd (Phys. Rev. A 50, 3954), a formula with no fitted constant, on the binding and kinetic energies of Hartree–Fock orbitals from PySCF 2.15.1. Those are in def2-TZVP. The level with the largest share (97%) of the orbital that ωB97X-D3(BJ)'s ion lacks is moved to ωB97M-V's vertical ionisation energy, as is any that lies above that, and the others keep Hartree–Fock's energies, which are often too deep. The rates depend strongly on those levels, so they're rougher than the peak. It's the total over all the ions that a collision gives, but leaves out excitation followed by autoionisation. Orbitals of like energies are listed together. Atoms beyond Ne have that basis uncontracted, and SBKJC core potentials, after Huo and Kim (Chem. Phys. Lett. 319, 576). Ionisation from those cores is left out.", "on_G₀W₀'s_levels": "The same sum, on ωB97X-D3(BJ)'s orbitals in that basis, with their binding energies from PySCF's G₀W₀ (density-fitted, by analytic continuation), and with no level moved. Each estimates a band of the photoelectron spectrum, without spin–orbit coupling, though beyond about 20 eV a real band often breaks up into satellites. Levels that DFT puts deeper than 40 eV only keep DFT's energies, and are marked so. A level's make-up is Löwdin's, in the free atoms' orbitals.", "dipole_and_polarisability": "ωB97M-V without its VV10 term, in PySCF, with all electrons in x2c-TZVPPall and diffuse functions. The polarisability is the electronic part alone, from the dipole in small static fields."}, "checks_against_measurements": ["On 1 measured peak cross section of a transition metal's compound, BEB on Hartree–Fock's levels is off by 0.30 Å² (2.0%), but that is too few to judge. BEB on G₀W₀'s levels is off by 9.7%.", "The rates, and the cross sections away from the peak, aren't checked.", "On 23 measured first photoelectron bands of transition metals' compounds (mostly closed shells), G₀W₀ is off by a mean of 0.25 eV (2.6%) and at most 0.7 eV, which passes the limit of 5% that was set beforehand. Their deeper levels aren't checked.", "On 16 measured polarisabilities (of hydrides, halides, three metallocenes and OsO4), ωB97M-V is off by a mean of 0.31 Å³ (3.6%), which passes the limit of 6% that was set beforehand, as do its trends. It had no case like this one, so this counts as unchecked."], "vertical_ionisation_energy_eV": {"ωB97M-V": 8.3, "PBE0-D3(BJ)": 7.94, "r²SCAN-D4": 7.79, "B2GP-PLYP-D3(BJ)": 8.09}, "Hartree–Fock_orbitals_[binding_eV,kinetic_eV,electrons]": [[8.4, 30.2, 2, "moved to the ionisation energy"], [9.4, 28.4, 2], [9.6, 31.9, 2], [9.8, 30.1, 2], [10.2, 17.4, 2], [10.5, 20.1, 2], [11.0, 20.6, 2], [14.3, 27.8, 2], [14.7, 36.6, 8], [15.4, 33.6, 8], [15.5, 26.4, 2], [19.6, 26.0, 4], [20.5, 35.6, 8], [26.0, 14.5, 2], [26.6, 41.1, 8], [32.2, 38.9, 4], [44.4, 56.5, 6], [72.0, 32.5, 2], [306.0, 435.9, 20]], "BEB_cross_section_Å²": {"10 eV": 0.55, "12 eV": 2.57, "15 eV": 5.74, "20 eV": 11.7, "30 eV": 20.3, "50 eV": 27.1, "70 eV": 28.4, "100 eV": 27.4, "200 eV": 21.5, "500 eV": 12.5, "1000 eV": 7.56}, "its_peak": {"eV": 71, "Å²": 28.4}, "BEB_rate_coefficient_for_Maxwellian_electrons_m³_per_s": {"kT = 2 eV": {"value": 1.2e-15, "with_the_methods'_highest_and_lowest_ionisation_energies": [1.2e-15, 1.4e-15]}, "kT = 3 eV": {"value": 8.1e-15, "with_the_methods'_highest_and_lowest_ionisation_energies": [8.1e-15, 8.8e-15]}, "kT = 5 eV": {"value": 4.6e-14, "with_the_methods'_highest_and_lowest_ionisation_energies": [4.6e-14, 4.8e-14]}, "kT = 10 eV": {"value": 2.1e-13, "with_the_methods'_highest_and_lowest_ionisation_energies": [2.1e-13, 2.2e-13]}}, "on_G₀W₀'s_levels": {"G₀W₀_levels_[binding_eV,kinetic_eV,electrons,make-up]": [[8.3, 30.1, 2, "57% C 2p, 40% Br 4p"], [9.2, 29.2, 2, "71% C 2p"], [9.4, 33.9, 4, "83% C 2p"], [9.6, 19.7, 2, "71% Br 4p, 24% C 2p"], [9.9, 23.4, 2, "55% Br 4p, 31% C 2p"], [10.2, 21.7, 2, "85% Br 4p"], [13.1, 31.0, 2, "87% C 2p"], [13.3, 36.9, 8, "79% C 2p"], [13.9, 25.3, 2, "88% C 2p"], [14.0, 34.9, 8, "71% C 2p, 26% H 1s"], [17.7, 26.6, 4, "56% C 2p, 30% H 1s"], [18.2, 36.4, 8, "49% C 2p, 25% C 2s"], [22.5, 26.4, 2, "48% Br 4s, 25% C 2s"], [22.5, 31.6, 2, "34% Br 4s, 33% C 2s"], [22.7, 41.5, 6, "53% C 2s, 28% C 2p"], [27.1, 39.6, 4, "62% C 2s, 24% C 2p"], [38.2, 55.9, 6, "97% Sc 3p"], [61.8, 32.2, 2, "96% Sc 3s", "DFT's"], [280.0, 435.4, 20, "99% C 1s", "DFT's"]], "BEB_cross_section_Å²": {"10 eV": 0.785, "12 eV": 3.16, "15 eV": 7.17, "20 eV": 14.1, "30 eV": 23.8, "50 eV": 31.1, "70 eV": 32.2, "100 eV": 30.9, "200 eV": 24.0, "500 eV": 13.9, "1000 eV": 8.39}, "its_peak": {"eV": 68, "Å²": 32.2}, "BEB_rate_coefficient_for_Maxwellian_electrons_m³_per_s": {"kT = 2 eV": 1.5e-15, "kT = 3 eV": 1e-14, "kT = 5 eV": 5.5e-14, "kT = 10 eV": 2.5e-13}, "agreement": "Its first level, at 8.27 eV, is 1% below ωB97M-V's vertical ionisation energy without its spin–orbit shift. Its peak is 14% above that on Hartree–Fock's levels, and its rate at kT = 3 eV is 22% above theirs."}, "in_ωB97M-V": {"dipole_moment_D": 3.92, "mean_polarisability_Å³": 23.0}, "atoms_in_ωB97X-D3(BJ)_Å": "Sc 0.000 0.000 0.000; C -1.792 1.268 -1.051; C -2.309 -0.022 -0.774; C -1.601 -0.957 -1.575; C -0.657 -0.244 -2.353; C -0.767 1.129 -2.023; H -2.120 2.202 -0.594; H -3.104 -0.257 -0.066; H -1.753 -2.037 -1.589; H 0.061 -0.679 -3.045; H -0.161 1.935 -2.440; C 0.701 -0.590 2.261; C 1.217 0.699 1.995; C 0.121 1.588 1.842; C -1.072 0.848 2.031; C -0.716 -0.502 2.273; H 1.293 -1.496 2.389; H 2.272 0.949 1.883; H 0.184 2.657 1.630; H -2.086 1.243 1.980; H -1.410 -1.325 2.452; Br 2.171 -0.995 -0.809", "run_times": ["ωB97X-D3(BJ) relaxations of a neutral species, with its vibrations, and its single points in four functionals and with spin–orbit coupling, and its ions at that structure, its Hartree–Fock orbitals and its dipole in small fields, in PySCF (22 atoms): 1,266 s on 16 vCPUs (AMD EPYC).", "ωB97X-D3(BJ) single points of a neutral and its cation, with the neutral's Hartree–Fock orbitals and G0W0 levels, in PySCF (22 atoms): 290 s on 16 vCPUs (AMD EPYC)."]}